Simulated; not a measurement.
{"formula": "Ag2CrO4", "space_group": "Fd-3m", "property": "band gap", "method": {"name": "HSE06, without phonons or spin–orbit coupling, but for the values that name the coupling", "program": "dft", "known_error": "We have no test on chromates, and in our tests on 35 oxides of other early transition metals with wide gaps, HSE06 lay 1.0 eV above the measured edge of absorption on average."}, "notes": ["The chromate ion also absorbs light below this gap, by an excitation within the ion, so the gap is no edge of absorption."], "values": {"band_gap_eV": 2.5, "gap_type": "direct", "valence_top_at": "Γ", "conduction_bottom_at": "Γ", "least_direct_gap_eV": 2.5, "band_gap_with_spin_orbit_eV": 2.44}, "measured": ["Measured on Ag2CrO4 (Pnma): band gap 1.8 eV (295 K, optical absorption edge).", "Measured on Ag2CrO4 (Pnma): band gap 1.8 eV."], "structure": {"origin_choice": 2, "cell": {"a": 8.991}, "sites": [["Ag", "16c", 0, 0, 0], ["Cr", "8b", 0.375, 0.375, 0.375], ["O", "32e", 0.2686, 0.2686, 0.2686]], "relaxed_in": "r²SCAN", "starting_structure": "a guess, made by putting other elements into another crystal's structure, and relaxing or resizing it with learned potentials"}, "ground_state": {"method": "r²SCAN", "program": "dft", "energy_above_hull_meV_per_atom": 0, "band_gap_eV": 1.49, "magnetic_order": "none"}, "notes_on_the_results": {"notes": ["The gap with spin–orbit coupling is HSE06's, less the 0.06 eV that the coupling takes from the gap in r²SCAN on this structure."]}, "run_times": {"this_property": ["HSE06 single point with band energies (14 atoms, 5×5×5 k-mesh, bands at 4 k-points): 39 s on 16 vCPUs (AMD EPYC).", "r²SCAN+SOC single point with band energies (14 atoms, 4×4×4 k-mesh, with a search for the band edges over many further k-points): 10 s on 16 vCPUs (AMD EPYC).", "Together these used 13 vCPU-minutes.", "Of these, the runs added for a study of the band edges with spin–orbit coupling (methods run: r²SCAN+SOC) used 2.7 vCPU-minutes.", "A calculation may also rest on runs that weren't added for it."]}}